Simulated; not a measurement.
{"material": "amorphous SiO₂/largely crystalline HfO₂ with an oxide layer of 75% Ti and 25% Sr", "family": "dipole layers between amorphous silica and largely crystalline hafnia", "design": {"dopant": "Ti", "codopant": "Sr", "share": 25}, "added_cations_1e14_per_cm2": {"Sr": 1.81, "Ti": 5.44}, "method": "Learned potentials made this structure. NEP89 quenched the two films, and PET-MAD relaxed them, and then, with every mass set to 25 u, melted the middle of the stack at 5000 K, held it at 3200 K for 4.5 ps, cooled it to 1400 K in 9 ps and then to 100 K, and relaxed it. r²SCAN at 500 eV (PAW, Γ point, dipole correction) then relaxed it for up to 12 steps, towards 0.12 eV/Å. Atoms tagged 0 stayed where the potentials put them, and those tagged 2 moved as one body. The undoped stacks' and crystalline oxides' values were calculated beforehand in the DFT code, with the same PAW files. A threshold shift is the vacuum step of a blank, which is the same stack with a layer of HfO₂, less this stack's.", "check_against_measurements": "This method missed its check: for six elements, differences between mean shifts were 0.32 V off, where 0.25 was allowed and predicting no change gives 0.44. That supports a large change's direction, and not its size. The other quantities are unchecked. Measured with Sr alone, in other stacks: the most negative of five caps of unknown dose (Kirsch et al., Applied Physics Letters, 2008), whose shifts were 0.25 to 0.6 V in size (Sivasubramani et al., VLSI Symposium 2007). Measured with Ti alone, in other stacks: about +0.25 V for 1 nm of its oxide (Maeng et al., Applied Physics Letters 96, 082905, 2010).", "limits": "There is no silicon channel, gate metal or fixed charge, and the layer was put at the interface by hand. The potentials have no explicit long-range electrostatics. PET-MAD's energies favour large dipoles more than r²SCAN's do, so it probably exaggerates differences between layers. The slab's free faces can set its gap. The melt's height is fixed by an assumed volume for each oxide, which the added thickness mostly repeats.", "note": "This is one small glass. Its step scatters from glass to glass by 0.6 to 1.2 V, depending on the layer, so only the mean of many is a prediction. A state's shares are as the DFT code divides it among the atoms, and another division would give other shares.", "zero_of_the_shifts": "The blank only adds HfO₂ to HfO₂, which should shift nothing, yet its vacuum step lies 0.26 ± 0.05 V from that of the stack with no layer, for an unknown cause. So the zero of these shifts is unsure by about that much, and those from the blank were mostly more negative than the measured ones.", "threshold_shift_of_all_cells_V": {"mean": -0.443, "standard_error": 0.079, "cells": 128, "mean_from_the_stack_with_no_layer": -0.178}, "r2SCAN": {"vacuum_step_hafnia_less_silica_eV": -1.052, "slab_gap_eV": 3.03, "highest_filled_state_shares": {"Si": 0.0, "O": 0.94, "Hf": 0.06, "Ti": 0.0, "Sr": 0.0}, "lowest_empty_state_shares": {"Si": 0.0, "O": 0.18, "Hf": 0.03, "Ti": 0.79, "Sr": 0.0}, "threshold_shift_V": -0.743, "largest_force_left_eV_per_angstrom": 0.107, "dopants": {"Sr": {"effective_coordination_number": 5.82, "oxygen_bond_angstrom": 2.585, "share_of_its_oxygens_on_Si": 0.25, "share_of_its_oxygens_on_Hf": 0.58}, "Ti": {"effective_coordination_number": 4.45, "oxygen_bond_angstrom": 1.882, "share_of_its_oxygens_on_Si": 0.05, "share_of_its_oxygens_on_Hf": 0.73}}, "Si_O_Si_bridges": 46, "oxygens_on_one_Si": 4, "O_O_bonds": 0}, "structure_from_the_learned_potentials": {"cell_angstrom": [10.5, 10.5, 29.0], "elements": "Si O O Si O O Si O O O O O O O O O O O Si Si O Si O O O O Si Si O O Si O O Si Si O Si O Si Si O O O O Si Si O O O O O O O Si Si O O O Si Si Si O O Si O O O Si O O O Si O O O O Hf O O O O Hf O O O O Hf O O O O O O Hf O Hf O O Hf O O O O Hf Hf Hf Hf Hf O Hf Hf Hf Hf O Hf Hf Hf O Hf O O O O Hf O Hf O O O O O O O O O O Hf O O Hf O Hf O O O O O O O Ti O O O Ti Ti Ti O O O O Ti Sr O Ti Sr O", "tags": "0010011010001101100100001001101110110010011110000110110111001001011101011112112111121122221212222122122211212111212211221112211122121222112221121111111111111111111111", "positions_angstrom": [[9.808, 4.388, 6.172], [6.827, 3.411, 7.965], [7.99, 2.843, 17.312], [0.954, 9.727, 6.619], [6.502, 7.398, 5.623], [4.867, 6.804, 10.09], [3.012, 4.525, 9.37], [2.878, 5.903, 8.528], [8.389, 7.692, 9.96], [0.759, 0.532, 5.633], [5.803, 4.938, 6.175], [9.678, 7.114, 7.627], [5.371, 5.422, 12.458], [3.858, 1.284, 11.756], [9.866, 4.404, 7.786], [2.854, 8.279, 9.288], [9.095, 1.43, 12.115], [4.779, 7.23, 7.46], [6.358, 0.833, 6.607], [8.047, 0.282, 12.648], [8.28, 4.0, 5.777], [10.03, 7.358, 6.064], [0.396, 3.266, 5.679], [7.738, 0.859, 7.506], [6.519, 4.312, 10.422], [0.888, 8.255, 5.938], [6.811, 3.658, 6.369], [9.358, 8.305, 11.109], [2.428, 9.671, 11.387], [4.859, 0.7, 7.323], [0.031, 4.153, 9.277], [3.895, 7.412, 12.443], [5.748, 2.885, 12.478], [3.263, 0.778, 7.757], [5.848, 3.361, 9.263], [3.332, 4.924, 10.946], [3.914, 7.117, 8.803], [10.159, 9.804, 7.641], [5.467, 1.561, 11.554], [6.037, 6.415, 6.818], [4.265, 3.652, 8.784], [0.885, 5.272, 13.123], [5.793, 1.899, 9.994], [1.615, 3.742, 9.177], [4.303, 6.163, 11.493], [0.844, 1.93, 6.484], [7.196, 6.24, 7.977], [6.655, 10.052, 5.626], [10.175, 5.834, 5.497], [1.093, 1.359, 11.043], [0.002, 5.372, 10.367], [2.39, 1.992, 7.047], [1.721, 7.025, 11.334], [2.591, 0.706, 10.884], [7.415, 8.677, 6.02], [8.602, 9.372, 12.041], [9.744, 3.007, 10.095], [3.089, 0.857, 9.357], [9.21, 0.554, 8.153], [8.287, 7.394, 8.395], [9.979, 1.57, 10.773], [6.299, 2.237, 5.762], [8.869, 8.301, 5.376], [1.814, 8.427, 10.542], [10.222, 1.77, 7.684], [7.726, 4.574, 13.055], [6.512, 0.439, 12.059], [6.53, 4.32, 12.075], [7.6, 8.695, 7.662], [9.231, 0.518, 9.758], [2.43, 9.941, 7.287], [0.464, 6.072, 11.772], [4.514, 2.971, 17.913], [5.098, 7.156, 14.968], [6.341, 5.372, 19.906], [6.279, 8.977, 23.613], [6.295, 4.197, 18.155], [2.713, 7.979, 19.728], [2.781, 8.979, 23.615], [6.4, 2.711, 19.536], [9.811, 5.411, 19.867], [8.265, 1.158, 16.076], [0.911, 8.18, 17.792], [4.526, 6.574, 21.61], [1.075, 5.387, 17.975], [10.1, 4.553, 15.929], [4.524, 2.576, 23.187], [9.777, 6.538, 23.572], [1.028, 9.298, 21.802], [2.778, 3.725, 23.624], [8.049, 0.372, 14.244], [6.275, 1.283, 23.558], [2.991, 5.036, 15.961], [2.778, 10.414, 22.081], [1.02, 1.328, 21.602], [6.28, 10.414, 22.085], [4.524, 1.323, 21.601], [1.298, 2.794, 17.664], [9.779, 10.418, 22.088], [9.779, 8.981, 23.619], [8.073, 5.379, 17.932], [4.529, 9.296, 21.796], [8.028, 1.327, 21.605], [4.529, 7.83, 23.191], [0.976, 1.627, 19.561], [7.982, 1.419, 19.479], [1.025, 2.576, 23.192], [2.816, 4.124, 18.358], [6.272, 3.725, 23.614], [0.963, 6.759, 19.517], [7.984, 6.853, 19.456], [9.778, 4.236, 17.953], [8.03, 7.83, 23.192], [6.246, 7.886, 19.546], [6.276, 5.165, 22.09], [2.776, 5.165, 22.097], [4.554, 6.963, 19.554], [0.23, 8.8, 10.342], [1.028, 7.832, 23.196], [9.776, 1.286, 23.562], [9.798, 7.995, 19.754], [2.848, 0.147, 19.924], [5.863, 5.029, 16.202], [9.778, 5.168, 22.098], [8.031, 6.576, 21.609], [2.704, 9.396, 18.258], [9.723, 0.16, 19.937], [6.262, 0.284, 19.97], [8.028, 4.05, 21.804], [8.032, 9.299, 21.799], [2.698, 5.403, 19.977], [2.778, 6.537, 23.568], [10.328, 7.113, 15.268], [2.774, 1.283, 23.552], [1.027, 4.052, 21.81], [6.281, 6.534, 23.562], [1.075, 5.585, 15.1], [8.21, 0.226, 17.841], [4.523, 4.047, 21.799], [8.026, 2.579, 23.191], [9.775, 3.727, 23.624], [4.618, 1.479, 19.443], [2.76, 2.684, 19.769], [1.024, 6.579, 21.614], [3.036, 1.798, 15.577], [4.27, 0.174, 17.774], [10.251, 1.635, 15.749], [1.051, 0.301, 18.084], [3.975, 7.778, 17.524], [9.528, 9.252, 18.26], [9.857, 9.62, 16.265], [2.32, 7.472, 14.975], [9.743, 2.704, 19.359], [1.345, 1.292, 16.422], [3.838, 8.122, 14.123], [4.38, 0.523, 15.902], [9.749, 7.102, 12.138], [4.513, 5.444, 18.194], [5.953, 1.374, 15.757], [8.326, 8.074, 17.808], [4.36, 6.268, 16.41], [8.035, 5.889, 15.074], [2.146, 9.932, 16.134], [0.743, 8.571, 15.969], [4.711, 3.456, 14.736], [4.359, 9.808, 14.519]]}, "structure_after_r2SCAN": {"cell_angstrom": [10.5, 10.5, 29.0], "elements": "Si O O Si O O Si O O O O O O O O O O O Si Si O Si O O O O Si Si O O Si O O Si Si O Si O Si Si O O O O Si Si O O O O O O O Si Si O O O Si Si Si O O Si O O O Si O O O Si O O O O Hf O O O O Hf O O O O Hf O O O O O O Hf O Hf O O Hf O O O O Hf Hf Hf Hf Hf O Hf Hf Hf Hf O Hf Hf Hf O Hf O O O O Hf O Hf O O O O O O O O O O Hf O O Hf O Hf O O O O O O O Ti O O O Ti Ti Ti O O O O Ti Sr O Ti Sr O", "tags": "0010011010001101100100001001101110110010011110000110110111001001011101011112112111121122221212222122122211212111212211221112211122121222112221121111111111111111111111", "positions_angstrom": [[9.808, 4.388, 6.172], [6.827, 3.411, 7.965], [7.747, 2.842, 17.01], [0.954, 9.727, 6.619], [6.502, 7.398, 5.623], [4.909, 6.696, 10.024], [2.995, 4.509, 9.337], [2.878, 5.903, 8.528], [8.393, 7.635, 9.954], [0.759, 0.532, 5.633], [5.803, 4.938, 6.175], [9.678, 7.114, 7.627], [5.305, 5.264, 12.431], [3.858, 1.33, 11.721], [9.866, 4.404, 7.786], [2.898, 8.284, 9.32], [9.029, 1.387, 12.09], [4.779, 7.23, 7.46], [6.358, 0.833, 6.607], [7.969, 0.184, 12.473], [8.28, 4.0, 5.777], [10.03, 7.358, 6.064], [0.396, 3.266, 5.679], [7.738, 0.859, 7.506], [6.509, 4.312, 10.362], [0.888, 8.255, 5.938], [6.811, 3.658, 6.369], [9.401, 8.23, 11.066], [2.421, 9.677, 11.4], [4.859, 0.7, 7.323], [0.041, 4.137, 9.258], [3.98, 7.404, 12.283], [5.908, 2.78, 12.382], [3.263, 0.778, 7.757], [5.834, 3.359, 9.231], [3.292, 4.89, 10.916], [3.914, 7.117, 8.803], [10.159, 9.804, 7.641], [5.48, 1.508, 11.443], [6.037, 6.415, 6.818], [4.265, 3.652, 8.784], [0.898, 5.106, 12.995], [5.769, 1.877, 9.894], [1.616, 3.704, 9.127], [4.328, 6.086, 11.429], [0.844, 1.93, 6.484], [7.196, 6.24, 7.977], [6.655, 10.052, 5.626], [10.175, 5.834, 5.497], [1.078, 1.359, 11.072], [0.051, 5.395, 10.283], [2.39, 1.992, 7.047], [1.74, 7.015, 11.363], [2.575, 0.712, 10.886], [7.415, 8.677, 6.02], [8.631, 9.31, 11.947], [9.753, 3.014, 10.111], [3.064, 0.844, 9.354], [9.21, 0.554, 8.153], [8.287, 7.394, 8.395], [9.966, 1.571, 10.784], [6.299, 2.237, 5.762], [8.869, 8.301, 5.376], [1.837, 8.408, 10.561], [10.222, 1.77, 7.684], [7.789, 4.658, 12.886], [6.474, 0.296, 11.8], [6.572, 4.277, 12.0], [7.6, 8.695, 7.662], [9.243, 0.518, 9.751], [2.43, 9.941, 7.287], [0.49, 6.014, 11.731], [4.302, 2.91, 17.476], [5.149, 7.244, 14.776], [6.1, 5.316, 19.446], [6.059, 8.861, 23.141], [6.056, 4.141, 17.709], [2.516, 7.889, 19.319], [2.561, 8.864, 23.143], [6.162, 2.647, 19.114], [9.624, 5.307, 19.39], [7.968, 1.229, 15.703], [0.772, 8.136, 17.407], [4.305, 6.458, 21.138], [0.843, 5.386, 17.404], [9.75, 4.463, 15.56], [4.304, 2.46, 22.715], [9.557, 6.422, 23.1], [0.807, 9.183, 21.33], [2.557, 3.609, 23.152], [7.796, 0.173, 14.049], [6.055, 1.168, 23.086], [2.806, 4.799, 15.697], [2.558, 10.298, 21.609], [0.8, 1.212, 21.13], [6.059, 10.299, 21.613], [4.303, 1.208, 21.129], [1.016, 2.756, 17.215], [9.559, 10.302, 21.616], [9.559, 8.866, 23.147], [7.829, 5.36, 17.485], [4.308, 9.181, 21.324], [7.808, 1.212, 21.133], [4.309, 7.714, 22.719], [0.767, 1.546, 19.099], [7.742, 1.347, 19.032], [0.805, 2.46, 22.72], [2.599, 4.042, 17.862], [6.052, 3.609, 23.142], [0.781, 6.683, 19.051], [7.771, 6.799, 19.003], [9.517, 4.156, 17.575], [7.81, 7.715, 22.72], [6.073, 7.84, 19.133], [6.056, 5.049, 21.619], [2.556, 5.05, 21.625], [4.389, 6.904, 19.121], [0.259, 8.753, 10.3], [0.808, 7.716, 22.725], [9.555, 1.17, 23.09], [9.588, 7.892, 19.286], [2.638, 0.049, 19.479], [5.6, 4.956, 15.777], [9.557, 5.052, 21.626], [7.811, 6.46, 21.138], [2.547, 9.313, 17.85], [9.501, 0.041, 19.441], [6.049, 0.202, 19.495], [7.808, 3.934, 21.332], [7.812, 9.183, 21.327], [2.419, 5.281, 19.492], [2.558, 6.421, 23.096], [10.332, 7.039, 14.869], [2.553, 1.167, 23.08], [0.807, 3.936, 21.338], [6.061, 6.419, 23.09], [0.882, 5.388, 15.008], [8.006, 0.186, 17.36], [4.303, 3.932, 21.327], [7.806, 2.463, 22.72], [9.555, 3.611, 23.152], [4.411, 1.425, 19.004], [2.539, 2.576, 19.283], [0.803, 6.463, 21.142], [2.777, 1.76, 15.163], [4.086, 0.134, 17.348], [9.983, 1.59, 15.331], [0.898, 0.243, 17.607], [3.853, 7.767, 17.175], [9.334, 9.18, 17.806], [9.754, 9.519, 15.872], [2.53, 7.214, 14.873], [9.524, 2.601, 18.954], [1.092, 1.221, 15.97], [3.86, 8.134, 13.942], [4.205, 0.583, 15.532], [9.78, 7.044, 12.098], [4.272, 5.405, 17.76], [5.754, 1.504, 15.391], [8.115, 8.02, 17.33], [4.105, 6.255, 16.012], [7.815, 6.071, 14.872], [2.012, 9.839, 15.646], [0.64, 8.519, 15.585], [4.407, 3.46, 14.314], [4.342, 9.869, 14.195]]}, "run_times": ["melt and quench of 2 cells with the learned potential PET-MAD, 64 runs (166 atoms): 2,059 to 6,243 s each on 4 vCPUs (AMD EPYC, Intel Xeon).", "r²SCAN relaxation, 128 runs (166 atoms): 95 to 902 s each on 16 vCPUs (AMD EPYC, Intel Xeon).", "HSE06 single point, 4 runs (166 atoms): 474 to 616 s each on 16 vCPUs (AMD EPYC)."]}